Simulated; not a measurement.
{"formula": "LaY3Se6", "space_group": "P2_1/m", "property": "band gap", "method": {"name": "HSE06, without phonons or spin–orbit coupling, but for the values that name the coupling", "program": "dft", "known_error": "In our tests on 150 semiconductors to which it gave 1 to 4 eV, HSE06 missed the measured gap by 0.3 eV on average, and was up to about 1 eV too narrow in ionic ones."}, "notes": ["In our tests on 16 gaps under 4 eV, HSE06 with the coupling was 0.2 eV narrower than measured on average, and it can be 1 eV narrower in an ionic crystal."], "structure": {"cell": {"a": 11.585, "b": 4.147, "c": 11.878, "beta": 109.15}, "sites": [["La", "2e", 0.0496, 0.25, 0.196], ["Y", "2e", 0.1597, 0.25, 0.5868], ["Y", "2e", 0.4422, 0.25, 0.3339], ["Y", "2e", 0.6799, 0.25, 1], ["Se", "2e", 0.1195, 0.25, 0.9646], ["Se", "2e", 0.3917, 0.25, 0.5567], ["Se", "2e", 0.4813, 0.25, 0.1141], ["Se", "2e", 0.7342, 0.25, 0.7712], ["Se", "2e", 0.8024, 0.25, 0.2501], ["Se", "2e", 0.9163, 0.25, 0.5931]], "relaxed_in": "r²SCAN+rVV10", "starting_structure": "a calculated one from the Alexandria database"}, "values": {"band_gap_eV": 1.42, "gap_type": "direct", "valence_top_at": "Γ", "conduction_bottom_at": "Γ", "least_direct_gap_eV": 1.42, "band_gap_with_spin_orbit_eV": 1.36}, "ground_state": {"method": "r²SCAN+rVV10", "program": "dft", "energy_above_hull_meV_per_atom": 0, "band_gap_eV": 1.05, "magnetic_order": "none"}, "notes_on_the_results": {"notes": ["The gap with spin–orbit coupling is HSE06's, less the 0.06 eV that the coupling takes from the gap in r²SCAN on this structure."]}, "run_times": {"this_property": ["HSE06 single point with band energies (20 atoms, 36 k-points, bands at 3 k-points): 51 s on 32 vCPUs (AMD EPYC).", "r²SCAN single point (20 atoms, 18 k-points): 19 s on 4 vCPUs (AMD EPYC).", "r²SCAN single point (20 atoms, 84 k-points): 17 s on 16 vCPUs (AMD EPYC).", "r²SCAN single point with band energies (20 atoms, 18 k-points, bands at 66 k-points): 21 s on 16 vCPUs (AMD EPYC).", "r²SCAN single point with band energies (20 atoms, 18 k-points, bands at 5 k-points): 16 s on 4 vCPUs (AMD EPYC).", "r²SCAN+SOC single point with band energies (20 atoms, 18 k-points, with a search for the band edges over many further k-points): 50 s on 16 vCPUs (AMD EPYC).", "Together these used 53 vCPU-minutes.", "Of these, the runs added for a study of the band edges with spin–orbit coupling (methods run: r²SCAN, r²SCAN+SOC) used 26 vCPU-minutes.", "A calculation may also rest on runs that weren't added for it."]}}